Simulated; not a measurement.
{"material": "Rh₃Te₂ on Si(001)", "family": "metallic compounds on silicon and germanium", "design": {"semiconductor": "Si", "face": "(001)", "contact": "Rh3Te2"}, "name": "Rh₃Te₂ on Si(001)", "semiconductor": "Si", "semiconductor_face": "(001)", "contact": "Rh3Te2", "contact_structure": "relaxed from COD 2310516", "contact_space_group": "Cmcm", "spin": "none, so any magnetic order is left out", "terminating_element": null, "segregated_element": null, "method": "Periodic cells of alternating semiconductor and contact, each with two interfaces and its own orientation of the contact, which takes the strain. The learned potential PET-MAD chose each cell's endings and arrangement. Our DFT code then relaxed all but the semiconductor's middle in r²SCAN (PAW, 480 eV). A barrier joins r²SCAN's Fermi level to the bulk's HSE06 band edges through the electrostatic potential in that middle, with spin–orbit coupling in the valence edge. It and the interface energy are means of the cell's two interfaces. The interface energy is against the bulk semiconductor and the strained contact, whose strain energy is the learned potential's, at the chemical potentials given, which are in the middle of any range that is left free, and against the pure element for any added atoms. That with no reservoir has each cell at the potentials that favour it least, of those that the two crystals allow. A relaxation has settled once its forces are under 0.12 eV/Å and the next step promises under 0.03 eV, or once they are under 0.35 eV/Å and two steps have gained under 0.03 eV.", "check_against_measurements": {"summary": "This method failed its comparison with measurements on such contacts. Against published barriers of 12 compound contacts on Si and Ge, half of them sputtered nitrides and most with one reading, it was 0.30 eV off (root mean square). The difference between two contacts was 0.36 eV off, which is worse than the 0.26 eV of predicting none, and had the right sign in only 7 of 18 pairs that differ by 0.2 eV or more. Three of the nitrides, including the worst miss, had an amorphous layer at the interface, which the calculation lacks, but it fails without them too. SiGe and interface energies are unchecked. So these values are this method's, and aren't known to be a real contact's.", "properties": {}}, "notes": ["every interface is clean and at 0 K; the search lets the outer 3 to 4 Å of each crystal mix, which for a reactive metal can take up most or all of the contact, as that may be only 11 Å thick", "the search is short and can miss the lowest arrangement, and the barriers have no image lowering or band bending", "the k-mesh is shifted to leave out the zone's centre, so states at a band's very edge aren't sampled; a negative barrier means that the Fermi level lies in the band, and its size is rough", "VASP supplied the band edges' small steps from the k-mesh to the true extrema, and the spin–orbit shift"], "caution": "Some of these results are doubtful; see the notes after them.", "electron_barrier_eV": 0.58, "hole_barrier_eV": 0.54, "hse06_band_gap_eV": 1.12, "interface_energy_J_per_m2": -0.99, "interface_energy_with_no_reservoir_J_per_m2": -0.76, "values_are": "means over the cells", "cells_without_a_result": 0, "barrier_standard_error_eV": 0.14, "barrier_standard_error_is": "from the 0.14 eV by which such a contact's cells usually scatter", "chemical_potentials_against_the_elements_eV": {"Si": 0.0, "Rh": -0.23, "Te": -0.35}, "cells": [{"contact_face": "(010)", "contact_strains_percent": [3.6, -0.8], "area_angstrom2": 59.2, "formula": "Rh37Si74Te20", "electron_barrier_eV": 0.58, "hole_barrier_eV": 0.54, "interface_energy_J_per_m2": -0.99, "depth_of_the_deepest_atom_whose_bonding_differs_from_the_bulks_angstrom": 4.1, "k_mesh": [4, 4, 1], "largest_force_eV_per_angstrom": 0.064, "relaxation_settled": true, "thickest_mixed_layer_angstrom": 3.1, "contact_atoms": 57, "contact_atoms_over_3.6_angstrom_from_the_semiconductors": 32, "structure_from_the_learned_potential": {"lattice_angstrom": [[7.693, 0.0, 0.0], [0.0, 7.693, 0.0], [-2.775, 3.028, 42.061]], "species": ["Te", "Te", "Te", "Te", "Rh", "Rh", "Si", "Si", "Si", "Si", "Rh", "Rh", "Rh", "Si", "Rh", "Rh", "Si", "Si", "Si", "Rh", "Si", "Rh", "Si", "Si", "Si", "Si", "Si", "Si", "Si", "Si", "Si", "Si", "Si", "Si", "Si", "Si", "Si", "Si", "Si", "Si", "Si", "Si", "Si", "Si", "Si", "Si", "Si", "Si", "Si", "Si", "Si", "Si", "Si", "Si", "Si", "Si", "Si", "Si", "Si", "Si", "Si", "Si", "Si", "Si", "Si", "Si", "Si", "Si", "Si", "Si", "Si", "Si", "Si", "Si", "Si", "Si", "Si", "Si", "Si", "Si", "Si", "Si", "Rh", "Rh", "Rh", "Rh", "Si", "Rh", "Si", "Si", "Si", "Si", "Rh", "Rh", "Rh", "Te", "Te", "Te", "Te", "Rh", "Rh", "Rh", "Rh", "Te", "Te", "Te", "Te", "Rh", "Rh", "Rh", "Rh", "Rh", "Rh", "Te", "Te", "Te", "Te", "Rh", "Rh", "Rh", "Rh", "Rh", "Rh", "Te", "Te", "Te", "Te", "Rh", "Rh", "Rh", "Rh"], "cartesian_positions_angstrom": [[4.601, 4.804, -15.046], [0.773, 4.832, -14.999], [0.839, 0.71, -14.908], [4.795, 0.852, -14.743], [6.892, 2.836, -14.204], [3.269, 2.073, -12.788], [0.798, 2.48, -12.584], [5.893, 7.133, -12.539], [5.285, 3.503, -12.626], [1.75, 5.656, -12.594], [7.108, 5.15, -12.366], [4.077, 5.527, -12.387], [0.69, 7.723, -12.008], [3.119, 7.726, -11.636], [6.062, 1.591, -11.559], [1.82, 3.844, -11.018], [3.832, 2.535, -10.576], [7.817, 6.022, -10.316], [0.445, 1.724, -10.266], [5.528, 4.106, -10.185], [3.802, 5.784, -10.09], [4.299, 0.467, -9.553], [6.066, 2.035, -9.056], [5.92, 6.136, -8.893], [1.884, 5.568, -8.805], [2.239, 1.716, -8.787], [5.81, 4.008, -7.621], [1.902, 7.522, -7.438], [5.707, 0.223, -7.424], [1.973, 3.674, -7.455], [3.913, 3.852, -6.158], [3.799, -0.009, -6.07], [0.008, 3.835, -6.166], [-0.027, 0.016, -6.111], [3.846, 5.77, -4.76], [3.846, 1.923, -4.76], [0.0, 5.77, -4.76], [0.0, 1.923, -4.76], [5.77, 1.923, -3.4], [5.77, 5.77, -3.4], [1.923, 1.923, -3.4], [1.923, 5.77, -3.4], [5.77, 3.846, -2.04], [5.77, 7.693, -2.04], [1.923, 3.846, -2.04], [1.923, 7.693, -2.04], [0.0, 0.0, -0.68], [0.0, 3.846, -0.68], [3.846, 0.0, -0.68], [3.846, 3.846, -0.68], [0.0, 1.923, 0.68], [0.0, 5.77, 0.68], [3.846, 1.923, 0.68], [3.846, 5.77, 0.68], [1.923, 5.77, 2.04], [1.923, 1.923, 2.04], [5.77, 5.77, 2.04], [5.77, 1.923, 2.04], [1.923, 7.693, 3.4], [1.923, 3.846, 3.4], [5.77, 7.693, 3.4], [5.77, 3.846, 3.4], [3.846, 3.846, 4.76], [3.846, 0.0, 4.76], [0.0, 3.846, 4.76], [0.0, 0.0, 4.76], [3.843, 5.768, 6.112], [3.846, 1.919, 6.115], [7.692, 5.77, 6.14], [7.694, 1.925, 6.129], [1.933, 1.917, 7.49], [5.761, 1.92, 7.49], [5.746, 5.768, 7.496], [1.941, 5.766, 7.498], [1.972, 3.837, 8.847], [5.71, 3.84, 8.848], [1.958, 7.69, 8.851], [5.724, 7.692, 8.852], [7.687, 3.167, 10.005], [7.688, 0.471, 10.146], [3.841, 0.764, 10.223], [3.842, 3.18, 10.318], [1.837, 4.209, 11.253], [5.85, 4.212, 11.254], [1.989, 7.391, 11.272], [5.697, 7.396, 11.276], [3.84, 5.373, 11.799], [7.692, 1.907, 11.941], [7.681, 5.879, 12.229], [5.371, 2.066, 12.329], [2.311, 2.074, 12.336], [3.832, 7.552, 12.914], [2.145, 5.832, 13.471], [5.515, 5.836, 13.473], [3.845, 1.821, 14.168], [1.954, 3.792, 15.054], [5.68, 3.798, 15.063], [5.721, 0.026, 15.246], [1.904, 0.037, 15.228], [7.661, 0.449, 16.98], [3.809, 0.405, 16.98], [7.664, 3.403, 16.835], [3.814, 3.446, 16.882], [7.662, 5.747, 17.951], [3.814, 5.755, 18.017], [5.748, 1.948, 18.12], [1.879, 1.948, 18.12], [5.737, 7.228, 19.169], [1.876, 7.228, 19.172], [5.757, 4.339, 19.153], [1.882, 4.339, 19.153], [5.74, 1.935, 20.733], [1.888, 1.938, 20.732], [3.814, -0.003, 21.132], [7.654, 0.007, 21.145], [3.814, 3.865, 21.139], [7.659, 3.855, 21.151], [5.747, 5.776, 21.569], [1.879, 5.776, 21.565], [5.73, 0.47, 23.122], [1.863, 0.472, 23.11], [5.761, 3.374, 23.138], [1.872, 3.375, 23.134], [5.75, 5.751, 24.198], [1.88, 5.762, 24.19], [3.804, 1.954, 24.233], [7.662, 1.936, 24.307], [3.787, 7.301, 25.296], [7.622, 7.236, 25.339], [3.827, 4.266, 25.398], [7.742, 4.249, 25.484]]}, "structure_relaxed_in_r2scan": {"lattice_angstrom": [[7.693, 0.0, 0.0], [0.0, 7.693, 0.0], [-2.855, 2.97, 42.023]], "species": ["Te", "Te", "Te", "Te", "Rh", "Rh", "Si", "Si", "Si", "Si", "Rh", "Rh", "Rh", "Si", "Rh", "Rh", "Si", "Si", "Si", "Rh", "Si", "Rh", "Si", "Si", "Si", "Si", "Si", "Si", "Si", "Si", "Si", "Si", "Si", "Si", "Si", "Si", "Si", "Si", "Si", "Si", "Si", "Si", "Si", "Si", "Si", "Si", "Si", "Si", "Si", "Si", "Si", "Si", "Si", "Si", "Si", "Si", "Si", "Si", "Si", "Si", "Si", "Si", "Si", "Si", "Si", "Si", "Si", "Si", "Si", "Si", "Si", "Si", "Si", "Si", "Si", "Si", "Si", "Si", "Si", "Si", "Si", "Si", "Rh", "Rh", "Rh", "Rh", "Si", "Rh", "Si", "Si", "Si", "Si", "Rh", "Rh", "Rh", "Te", "Te", "Te", "Te", "Rh", "Rh", "Rh", "Rh", "Te", "Te", "Te", "Te", "Rh", "Rh", "Rh", "Rh", "Rh", "Rh", "Te", "Te", "Te", "Te", "Rh", "Rh", "Rh", "Rh", "Rh", "Rh", "Te", "Te", "Te", "Te", "Rh", "Rh", "Rh", "Rh"], "cartesian_positions_angstrom": [[4.701, 4.908, -15.027], [0.869, 4.884, -14.986], [0.926, 0.756, -14.886], [4.93, 0.914, -14.684], [6.853, 2.894, -14.268], [3.218, 2.032, -12.832], [0.714, 2.456, -12.571], [5.879, 7.136, -12.491], [5.218, 3.481, -12.673], [1.732, 5.609, -12.564], [7.072, 5.128, -12.315], [4.064, 5.51, -12.332], [0.685, 7.695, -12.021], [3.097, 7.704, -11.655], [6.129, 1.64, -11.609], [1.802, 3.782, -11.034], [3.816, 2.538, -10.613], [7.831, 6.042, -10.315], [0.444, 1.674, -10.235], [5.515, 4.082, -10.178], [3.818, 5.787, -10.048], [4.316, 0.474, -9.611], [6.102, 2.016, -9.069], [5.939, 6.111, -8.896], [1.881, 5.577, -8.797], [2.281, 1.69, -8.811], [5.808, 3.983, -7.631], [1.903, 7.534, -7.434], [5.696, 0.228, -7.444], [1.968, 3.657, -7.465], [3.912, 3.856, -6.166], [3.807, -0.009, -6.071], [0.004, 3.829, -6.168], [-0.031, 0.013, -6.118], [3.846, 5.77, -4.76], [3.846, 1.923, -4.76], [0.0, 5.77, -4.76], [0.0, 1.923, -4.76], [5.77, 1.923, -3.4], [5.77, 5.77, -3.4], [1.923, 1.923, -3.4], [1.923, 5.77, -3.4], [5.77, 3.846, -2.04], [5.77, 7.693, -2.04], [1.923, 3.846, -2.04], [1.923, 7.693, -2.04], [0.0, 0.0, -0.68], [0.0, 3.846, -0.68], [3.846, 0.0, -0.68], [3.846, 3.846, -0.68], [0.0, 1.923, 0.68], [0.0, 5.77, 0.68], [3.846, 1.923, 0.68], [3.846, 5.77, 0.68], [1.923, 5.77, 2.04], [1.923, 1.923, 2.04], [5.77, 5.77, 2.04], [5.77, 1.923, 2.04], [1.923, 7.693, 3.4], [1.923, 3.846, 3.4], [5.77, 7.693, 3.4], [5.77, 3.846, 3.4], [3.846, 3.846, 4.76], [3.846, 0.0, 4.76], [0.0, 3.846, 4.76], [0.0, 0.0, 4.76], [3.845, 5.764, 6.111], [3.844, 1.918, 6.124], [7.691, 5.768, 6.147], [7.69, 1.928, 6.133], [1.924, 1.923, 7.496], [5.762, 1.922, 7.497], [5.741, 5.758, 7.503], [1.948, 5.759, 7.502], [1.964, 3.841, 8.867], [5.719, 3.84, 8.868], [1.95, 7.684, 8.847], [5.731, 7.684, 8.849], [7.686, 3.078, 10.024], [7.686, 0.5, 10.13], [3.839, 0.821, 10.14], [3.839, 3.199, 10.302], [1.809, 4.206, 11.268], [5.862, 4.204, 11.268], [2.047, 7.468, 11.285], [5.63, 7.472, 11.289], [3.836, 5.334, 11.834], [7.684, 1.841, 11.996], [7.681, 5.815, 12.296], [5.324, 2.084, 12.349], [2.35, 2.084, 12.342], [3.836, 7.562, 12.948], [2.131, 5.852, 13.46], [5.539, 5.85, 13.462], [3.828, 1.831, 14.291], [1.95, 3.812, 15.032], [5.709, 3.808, 15.031], [5.746, 0.031, 15.227], [1.893, 0.042, 15.214], [7.668, 0.458, 16.996], [3.816, 0.426, 16.952], [7.672, 3.45, 16.838], [3.825, 3.488, 16.849], [7.658, 5.773, 17.972], [3.807, 5.78, 17.991], [5.744, 1.96, 18.083], [1.919, 1.96, 18.091], [5.719, 7.244, 19.148], [1.88, 7.247, 19.152], [5.738, 4.343, 19.12], [1.874, 4.338, 19.127], [5.739, 1.944, 20.698], [2.039, 1.948, 20.715], [3.855, -0.029, 21.108], [7.688, 0.052, 21.14], [3.85, 3.915, 21.108], [7.697, 3.825, 21.138], [5.882, 5.782, 21.554], [1.887, 5.787, 21.571], [5.713, 0.474, 23.117], [1.811, 0.491, 23.117], [5.716, 3.383, 23.121], [1.836, 3.39, 23.157], [5.773, 5.753, 24.2], [1.899, 5.784, 24.196], [3.781, 1.956, 24.204], [7.63, 1.953, 24.303], [3.799, 7.283, 25.23], [7.635, 7.254, 25.318], [3.817, 4.261, 25.35], [7.782, 4.267, 25.47]]}}], "notes_on_the_results": {"notes": ["in its cell the two crystals have mixed, so the interface isn't abrupt: the barrier there is that of the mixed layer found, and not of the contact's own crystal and face, and the interface energy includes the heat of that reaction, as far as this thin cell and short search let it go", "the search could add or remove atoms at the chemical potentials given, as if from a reservoir, and the interface energy includes what that gained; had the two crystals been their only source, with pure elements left over, the same cells would give −0.76 J/m², or less if those elements reacted in turn"]}, "run_times": ["structure search with the learned potential PET-MAD (131 atoms): 542 s on 16 vCPUs (AMD EPYC).", "r²SCAN relaxation in our DFT code (131 atoms): 182 s on 16 vCPUs (AMD EPYC).", "r²SCAN single point in our DFT code (131 atoms): 674 s on 16 vCPUs (AMD EPYC)."]}